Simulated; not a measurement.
{"formula": "Co3Sn2", "space_group": "R-3m", "property": "Bader charges", "method": {"name": "r²SCAN, with Bader's analysis of the density", "program": "our DFT code", "known_error": "In our tests on over 100 crystals, our DFT code's and VASP's mean charges of an element differed by 0.01 e in the median, and by about 0.3 e at most, in perchlorates, where our DFT code's match a calculation with all the electrons."}, "notes": ["Sites are numbered by element in the order of the structure's list, and are given only where an element's atoms differ by 0.05 e or more.", "A Bader charge is not an oxidation state: in a salt it's usually smaller, and in an alloy it also counts how the atoms share the space.", "Our own script averages the atoms' charges, and gives any maximum of the density on a bond between two like atoms of a non-metal or metalloid to those atoms.", "Electrons between the atoms, as in an electride, count as an atom's unless the density has a maximum there.", "The values leave out spin–orbit coupling.", "The remaining notes are on the crystal's structure and ground state.", "r²SCAN puts the magnetic metals Cr, Fe and Co too low in energy beside many of their compounds, so one that has been made can seem unstable, most of all where that element is among its competing phases. r²SCAN puts grey tin, the reference for Sn, about 0.1 eV per atom too far below white tin, the metal (against the real difference in Mehl et al., arXiv:2010.07168). So a metal's formation energy can be about 0.1 eV too high for each Sn atom, as our fit to measured intermetallics also finds, with a wide scatter. That changes its energy above the hull only where elemental Sn is a competing phase.", "r²SCAN can give a metal moments that are too large, or that the real one lacks, and can choose the wrong order."], "caution": "The crystal's structure or ground state is in some doubt; see the notes after the results.", "values": {"mean_charges_e": {"Co": -0.12, "Sn": 0.18}, "charges_of_unlike_sites_e": {"Sn1": 0.21, "Sn2": 0.15}, "mean_basin_volumes_Å3": {"Co": 12.6, "Sn": 20.5}}, "structure": {"cell": {"a": 5.304, "c": 19.404}, "sites": [["Co", "18h", 0.1627, 0.8373, 0.4462], ["Sn", "6c", 0, 0, 0.1055], ["Sn", "6c", 0, 0, 0.3331]], "relaxed_in": "r²SCAN", "starting_structure": "a guess, made by putting other elements into another crystal's structure, and relaxing or resizing it with learned potentials"}, "ground_state": {"method": "r²SCAN", "program": "our DFT code", "energy_above_hull_meV_per_atom": 111, "magnetic_order": "ferromagnetic", "kind_of_order_is_decided_in_this_method": false}, "notes_on_the_results": {"notes": ["The remaining notes are on the crystal's structure and ground state.", "Another structure of this formula, one from the Materials Project in space group Pnma, lies 14 meV per atom below the crystal.", "The magnetic order is undecided, since the lowest states are too close to rank with confidence."]}, "run_times": {"this_property": ["Our DFT code, r²SCAN single point with Bader charges (10 atoms, 784 k-points, spin-polarised): 4.1 min on 16 vCPUs (AMD EPYC)."]}}